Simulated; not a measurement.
{"formula": "MnAt2", "space_group": "P-3m1", "property": "magnetocrystalline anisotropy and orbital moments", "method": {"name": "r²SCAN with spin–orbit coupling, in the projected form, by second variation", "program": "dft", "known_error": "On insulators with first-row d³ or high-spin d⁵ ions in our tests, it missed the measured anisotropy by up to 0.35 meV per magnetic atom. On eight of those in the DFT code, second variation missed by up to 0.13 meV, which was half of that crystal's measured value, and gave the wrong sign for one with a tiny anisotropy. r²SCAN has no unique form for spins that can tilt. On 60 random magnets with small cells, in the DFT code but with older PAW data and coarser k-meshes, the spin–orbit part in its multicollinear form, which we trust less, differed from the projected form's by a median of 21%, and had the other sign for 6. In the projected form, second variation came within 10% of self-consistent runs for 56 of the 58 of those that had both."}, "notes": ["These values belong to the calculated collinear order, which may well not be the real one, and another order would have others.", "With so heavy an element, second variation can be a third off a self-consistent result.", "The anisotropy is for 0 K, and includes the dipolar energy. We haven't tested the orbital moments against measurements.", "The remaining notes are on the crystal's structure and ground state.", "Nearly all the compounds of At from which the hull is built are copies of like elements' compounds, so a missing competing phase is likelier than usual.", "Spin–orbit coupling, left out unless a result names it, is strong in At. In our r²SCAN tests it raised four astatides' formation energies by 0.2 eV per At atom, lowered KAtF₄'s by as much, and narrowed the astatides' gaps by up to 0.9 eV.", "Without a U, the gap in r²SCAN+rVV10 of a compound with moments on an open d shell can be several times too narrow.", "With spin–orbit coupling a gap in r²SCAN+rVV10 is usually too narrow, so it needn't be nearer the real one than the gap without.", "r²SCAN+rVV10 can choose the wrong magnetic order, or give one to a crystal that really has none."], "values": {"anisotropy_constant_MJ_per_m3": 0.23, "anisotropy_energy_meV_per_magnetic_atom": 0.16, "easy_axis": "[0.50 1 −0.06]", "hard_axis": "[0.11 0.21 1]", "direction_is_clear_of_the_known_error": false, "orbital_moments_μB": {"spins along [0.50 1 −0.06]": {"Mn": 0.072, "At": 0.003}, "spins along a": {"Mn": 0.07, "At": 0.005}}}, "structure": {"cell": {"a": 4.228, "c": 7.009}, "sites": [["Mn", "1a", 0, 0, 0], ["At", "2d", "1/3", "2/3", 0.2465]], "relaxed_in": "r²SCAN+rVV10", "starting_structure": "a guess, made by putting other elements into another crystal's structure, with its cell estimated from like compounds, by learned potentials and a fit to DFT's volumes"}, "ground_state": {"method": "r²SCAN+rVV10", "program": "dft", "energy_above_hull_meV_per_atom": 0, "magnetic_order": "antiferromagnetic"}, "notes_on_the_results": {"notes": ["In the calculated order, spins are opposed in 2/3 of the Mn–Mn pairs at 4.23 Å. The real crystal's pattern can be another.", "Spin–orbit coupling is added to the collinear state by second variation. In r²SCAN the spin moments within atomic spheres are Mn ±4.56 μB. Without spin–orbit coupling, and on a rough k-mesh, the gap is about 2.3 eV.", "The easiest direction comes out as [0.50 1 −0.06]. Spins along a cost 0.156 meV per magnetic atom more, and along [0.11 0.21 1], the hardest, 0.552. The barrier between the first two is K = 0.230 MJ/m³. In our tests on insulators semilocal functionals have missed by as much as this K, so which direction is easiest is in some doubt. The order has less symmetry than the crystal, and this is for the domain whose spins are reversed by the shortest step along [110] and kept by that along a.", "In meV per magnetic atom, the energy along a less that along [0.50 1 −0.06] is made of +0.108 from spin–orbit coupling in second variation and +0.047 from the dipolar fields between the atoms (without a sample's shape). Half the change in each element's spin–orbit energy is Mn +0.018, At +0.355. That splits what two elements cause together equally between them, and would add up to the first part if second order were exact. Here the shares add up to +0.373, which is far from it, so they are at best a rough guide to which element causes the anisotropy.", "Orbital moments are means over a site's atoms, projected on orthogonalised (Löwdin) atomic orbitals, in second variation, and positive where parallel to the atom's spin.", "The dipolar part is summed over the spin density of the run without spin–orbit coupling. It leaves out each atom's field on itself, taking an atom to be all the points that lie nearest to it.", "In its projected form, r²SCAN sees the spin density only along the direction that is being tested, so a tilt of the spins away from that direction has no exchange field.", "By the DFT code's own check, second variation's spin–orbit part may be off even in sign, through terms of higher order in the coupling or too coarse a k-mesh.", "The finest k-mesh has 192 points, with a smearing of 0.05 eV. The directions are compared by their free energies at that smearing. The PAW data and the cutoff, of 528 eV, are the defaults of the DFT code."]}, "run_times": {"this_property": ["r²SCAN single point (12 atoms, 24 k-points, spin-polarised): 10 s on 8 vCPUs (Intel Xeon).", "NumPy and SciPy, dipolar sum over the spin density: 6 s on 8 vCPUs (Intel Xeon).", "r²SCAN single point with force-theorem magnetic anisotropy, continued from the converged state, 2 runs (12 atoms, 24 k-points, spin-polarised): 44 s and 2.0 min (192-point k-mesh for the non-self-consistent bands) on 8 vCPUs (Intel Xeon).", "Together these used 24 vCPU-minutes."]}}